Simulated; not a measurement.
{"formula": "Sc6Mg2N", "space_group": "Fm-3m", "property": "surface energy and work function", "of": {"face": "(1 1 0)", "termination": "2 Sc, with Sc2Mg2N at 1.57 Å beneath it as cut"}, "method": {"name": "r²SCAN on a slab", "program": "dft", "known_error": "In our r²SCAN tests, work functions were 0.2 eV too low on average and up to 0.7 (37 faces of 16 crystals), and five elements' mean surface energies within 21% of measurement; compounds' are untested."}, "notes": ["The surface stress is rough: in our test on one face of a metal, it went from 0.8 to 1.9 N/m with the mesh and the thickness.", "The cut parts a slightly buckled plane of atoms, and a face that ends in the whole plane can have very different values.", "The cut breaks 20.3 Sc–Mg (3.23 Å) and 20.3 Sc–Sc (3.33 Å) bonds per nm², for the two new faces together.", "The slab is bare and stoichiometric. A learned potential (PET-OMat) chose its cut and starting positions, from which r²SCAN relaxed it. A reconstruction may have been missed, and no other thickness was tried."], "values": {"surface_energy_J_per_m2": 1.5, "work_function_eV": 3.46, "tensile_surface_stress_averaged_over_directions_N_per_m": 0.6, "outer_atoms_move_out_from_slab_middle_A": {"Sc": -0.05}}, "structure": {"cell": {"a": 9.136}, "sites": [["Sc", "24e", 0.2423, 0, 0], ["Mg", "8c", 0.25, 0.25, 0.25], ["N", "4a", 0, 0, 0]], "relaxed_in": "r²SCAN", "starting_structure": "a calculated one from the Alexandria database", "slab": {"atoms": 36, "thickness_A": 12.9, "surface_cell": {"a": 6.46, "b": 9.14, "gamma": 90.0}}}, "ground_state": {"method": "r²SCAN", "program": "dft", "energy_above_hull_meV_per_atom": 33, "magnetic_order": "none"}, "run_times": {"this_property": ["The learned potential PET-OMat, first guess at the structure, which DFT may not use (9 atoms): 10 s on 4 vCPUs (AMD EPYC).", "The learned potential PET-OMat, screening and relaxations of candidate slabs, 3 runs (at most 112 atoms): from 43 s (1 face) to 2.4 min (7 faces) on 16 vCPUs (AMD EPYC), summing to 4.1 min.", "r²SCAN relaxation in a fixed cell (27 atoms, 36 k-points, cell with vacuum, 5 steps): 20 s on 16 vCPUs (AMD EPYC).", "r²SCAN single point (27 atoms, 81 k-points, cell with vacuum): 13 s on 16 vCPUs (AMD EPYC).", "r²SCAN single point, 4 runs: from 40 s (9 atoms, 1,053 k-points) to 99 s (9 atoms, 1,215 k-points) on 4 vCPUs (Intel Xeon), summing to 4.4 min.", "r²SCAN single point (36 atoms, 54 k-points, cell with vacuum): 45 s on 16 vCPUs (AMD EPYC).", "r²SCAN relaxation in a fixed cell, 2 runs (cell with vacuum): 54 s (27 atoms, 36 k-points, 4 steps) and 2.3 min (36 atoms, 24 k-points, 5 steps) on 4 vCPUs.", "Together these used 1.9 vCPU-hours.", "These runs were for 3 cuts of its faces together."]}}